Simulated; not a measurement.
{"material": "amorphous Ca₀.₆Sr₀.₄O₁ on GaN", "family": "amorphous insulators on GaN and silicon carbide", "design": {"channel": "GaN", "host": "Ca", "guest": "Sr", "share": 0.4, "nitrogen": 0}, "what": "one periodic stack of amorphous Ca₀.₆Sr₀.₄O₁ and GaN(0001), with two interfaces", "formula": "Ca33Ga120Sr22H18N120O64", "method": "Quenched from the melt with the learned potential PET-MAD, and partly relaxed in r²SCAN with the channel's inner planes held. The barriers use this stack's line-up, HSE06 edges for the channel, and dielectric-dependent PBE0 edges for the vibrating glass. The channel is two mirrored halves, whose backs are capped with hydrogen and face each other across a gap.", "check_against_measurements": {"summary": "Barriers for holes were compared with 18 photoemission values from three groups, mostly of simple oxides on GaN. A change of insulator within one group's values was 0.63 eV off, against 1.03 eV for predicting no change, but among the metal oxides alone it was hardly better than predicting no change. Barriers for electrons failed the same check (1.6 eV off, no better than no change), and oxynitrides, the interface's own dipole and the other properties are unchecked.", "properties": {"barrier for holes": {"bar": "missed, with an error in a change of 0.63 eV, where 0.5 was allowed and predicting no change gives 1.03", "least_change_taken_as_resolved": "0.65 eV"}}, "failed": {"barrier for electrons": "an error in a change of 1.63 eV, against a bar of 0.50 and 1.60 for predicting no change"}}, "known_limit": "Against 12 measured cases on GaN and SiC, ten of this method's conduction edges were within about 0.8 eV, as often high as low. MgO's was about 3 eV too low, and that of an oxide of Al and Ti 1.5 eV too high. So a change in the barrier for electrons between insulators was no better than predicting none.", "caveats": ["By our own rule, a cell is partly crystallised if its cations' strongest Bragg peak is over half a perfect crystal's. Glassy ones have 0.15 to 0.4 of it, and some lie between.", "The hybrid's gaps of these glasses can miss those of real films by about 2 eV either way. Silica's is 9.9 eV against a measured 8.9 (Afanas'ev and Stesmans, 2000), and MgO's barriers on GaN are 2.3 eV for holes and 0.1 for electrons, against a measured 1.2 and 2.8 (Supardan and colleagues, 2019)."], "caution": "Some of these results are doubtful; see the notes after them.", "quench_ps": 13.8, "partly_crystallised": false, "strongest_bragg_peak_of_the_cations": 0.263, "barriers_ev": {"electrons": 1.142, "holes": 0.252}, "r2scan_gap_at_one_k_point_ev": 1.267, "largest_force_left_ev_angstrom": 0.224, "structure_from_learned_potential": {"lattice_angstrom": [[9.567, 5.524, 0.0], [-9.567, 5.524, 0.0], [0.0, 0.0, 55.459]], "sites_fractional": [["Ga", 0.0137, 0.5014, 0.5075], ["Ga", 0.1687, 0.8342, 0.4963], ["Ga", 0.001, 0.0005, 0.509], ["Ga", 0.1704, 0.3319, 0.5099], ["Ga", 0.336, 0.6846, 0.5019], ["Ga", 0.3311, 0.1596, 0.5095], ["Ga", 0.5036, 0.5049, 0.5071], ["Ga", 0.6734, 0.8336, 0.507], ["Ga", 0.4832, 0.9729, 0.5017], ["Ga", 0.656, 0.3218, 0.5062], ["Ga", 0.8377, 0.6596, 0.5077], ["Ga", 0.8345, 0.1693, 0.5077], ["N", 0.1652, 0.6662, 0.4916], ["N", 0.3339, 0.0026, 0.4924], ["N", 0.1683, 0.1641, 0.4961], ["N", 0.3331, 0.5075, 0.4964], ["N", 0.512, 0.8272, 0.4907], ["N", 0.4928, 0.3312, 0.4954], ["N", 0.6753, 0.6669, 0.495], ["N", 0.8378, 0.0023, 0.4957], ["N", 0.6562, 0.1527, 0.495], ["N", 0.8346, 0.4899, 0.496], ["N", 0.9993, 0.8323, 0.4948], ["N", 0.0049, 0.3318, 0.4954], ["Ga", 0.1655, 0.6635, 0.4568], ["Ga", 0.3359, 0.0043, 0.4573], ["Ga", 0.1668, 0.1664, 0.4606], ["Ga", 0.3329, 0.4991, 0.46], ["Ga", 0.5026, 0.8327, 0.4569], ["Ga", 0.4986, 0.3329, 0.4599], ["Ga", 0.6673, 0.6667, 0.4598], ["Ga", 0.8339, 0.0007, 0.4601], ["Ga", 0.6671, 0.166, 0.4595], ["Ga", 0.8336, 0.4985, 0.4601], ["Ga", 0.9959, 0.8336, 0.4586], ["Ga", 0.0012, 0.3325, 0.4601], ["N", 0.0, 0.5, 0.4475], ["N", 0.1667, 0.8333, 0.4475], ["N", 0.0, 0.0, 0.4475], ["N", 0.1667, 0.3333, 0.4475], ["N", 0.3333, 0.6667, 0.4475], ["N", 0.3333, 0.1667, 0.4475], ["N", 0.5, 0.5, 0.4475], ["N", 0.6667, 0.8333, 0.4475], ["N", 0.5, 0.0, 0.4475], ["N", 0.6667, 0.3333, 0.4475], ["N", 0.8333, 0.6667, 0.4475], ["N", 0.8333, 0.1667, 0.4475], ["Ga", 0.0, 0.5, 0.4123], ["Ga", 0.1667, 0.8333, 0.4123], ["Ga", 0.0, 0.0, 0.4123], ["Ga", 0.1667, 0.3333, 0.4123], ["Ga", 0.3333, 0.6667, 0.4123], ["Ga", 0.3333, 0.1667, 0.4123], ["Ga", 0.5, 0.5, 0.4123], ["Ga", 0.6667, 0.8333, 0.4123], ["Ga", 0.5, 0.0, 0.4123], ["Ga", 0.6667, 0.3333, 0.4123], ["Ga", 0.8333, 0.6667, 0.4123], ["Ga", 0.8333, 0.1667, 0.4123], ["N", 0.1667, 0.6667, 0.4007], ["N", 0.3333, 1.0, 0.4007], ["N", 0.1667, 0.1667, 0.4007], ["N", 0.3333, 0.5, 0.4007], ["N", 0.5, 0.8333, 0.4007], ["N", 0.5, 0.3333, 0.4007], ["N", 0.6667, 0.6667, 0.4007], ["N", 0.8333, 1.0, 0.4007], ["N", 0.6667, 0.1667, 0.4007], ["N", 0.8333, 0.5, 0.4007], ["N", 0.0, 0.8333, 0.4007], ["N", 1.0, 0.3333, 0.4007], ["Ga", 0.1667, 0.6667, 0.3654], ["Ga", 0.3333, 1.0, 0.3654], ["Ga", 0.1667, 0.1667, 0.3654], ["Ga", 0.3333, 0.5, 0.3654], ["Ga", 0.5, 0.8333, 0.3654], ["Ga", 0.5, 0.3333, 0.3654], ["Ga", 0.6667, 0.6667, 0.3654], ["Ga", 0.8333, 1.0, 0.3654], ["Ga", 0.6667, 0.1667, 0.3654], ["Ga", 0.8333, 0.5, 0.3654], ["Ga", 0.0, 0.8333, 0.3654], ["Ga", 1.0, 0.3333, 0.3654], ["N", 0.0, 0.5, 0.3539], ["N", 0.1667, 0.8333, 0.3539], ["N", 0.0, 0.0, 0.3539], ["N", 0.1667, 0.3333, 0.3539], ["N", 0.3333, 0.6667, 0.3539], ["N", 0.3333, 0.1667, 0.3539], ["N", 0.5, 0.5, 0.3539], ["N", 0.6667, 0.8333, 0.3539], ["N", 0.5, 0.0, 0.3539], ["N", 0.6667, 0.3333, 0.3539], ["N", 0.8333, 0.6667, 0.3539], ["N", 0.8333, 0.1667, 0.3539], ["Ga", 0.0, 0.5, 0.3186], ["Ga", 0.1667, 0.8333, 0.3186], ["Ga", 0.0, 0.0, 0.3186], ["Ga", 0.1667, 0.3333, 0.3186], ["Ga", 0.3333, 0.6667, 0.3186], ["Ga", 0.3333, 0.1667, 0.3186], ["Ga", 0.5, 0.5, 0.3186], ["Ga", 0.6667, 0.8333, 0.3186], ["Ga", 0.5, 0.0, 0.3186], ["Ga", 0.6667, 0.3333, 0.3186], ["Ga", 0.8333, 0.6667, 0.3186], ["Ga", 0.8333, 0.1667, 0.3186], ["N", 0.1667, 0.6667, 0.3071], ["N", 0.3333, 1.0, 0.3071], ["N", 0.1667, 0.1667, 0.3071], ["N", 0.3333, 0.5, 0.3071], ["N", 0.5, 0.8333, 0.3071], ["N", 0.5, 0.3333, 0.3071], ["N", 0.6667, 0.6667, 0.3071], ["N", 0.8333, 1.0, 0.3071], ["N", 0.6667, 0.1667, 0.3071], ["N", 0.8333, 0.5, 0.3071], ["N", 0.0, 0.8333, 0.3071], ["N", 1.0, 0.3333, 0.3071], ["H", 0.3333, 1.0, 0.2887], ["H", 0.1667, 0.1667, 0.2887], ["H", 0.3333, 0.5, 0.2887], ["H", 0.5, 0.8333, 0.2887], ["H", 0.6667, 0.6667, 0.2887], ["H", 0.6667, 0.1667, 0.2887], ["H", 0.8333, 0.5, 0.2887], ["H", 0.0, 0.8333, 0.2887], ["H", 1.0, 0.3333, 0.2887], ["Ga", 0.002, 0.4996, 0.9989], ["Ga", 0.1889, 0.8374, 0.0015], ["Ga", 0.0105, 0.9994, 0.9992], ["Ga", 0.173, 0.3396, 0.9975], ["Ga", 0.3341, 0.6692, 0.0083], ["Ga", 0.3348, 0.1731, 0.0081], ["Ga", 0.5094, 0.5096, 0.999], ["Ga", 0.6736, 0.8329, 0.9972], ["Ga", 0.482, 0.985, 0.9987], ["Ga", 0.6599, 0.3228, 0.9987], ["Ga", 0.8391, 0.6617, 0.9988], ["Ga", 0.837, 0.1651, 0.9971], ["N", 0.165, 0.6634, 0.0136], ["N", 0.3381, 0.01, 0.0144], ["N", 0.1675, 0.173, 0.0119], ["N", 0.3393, 0.5029, 0.0119], ["N", 0.5069, 0.8341, 0.0115], ["N", 0.5027, 0.3403, 0.012], ["N", 0.6765, 0.671, 0.0112], ["N", 0.8396, 0.9988, 0.01], ["N", 0.6605, 0.1536, 0.0093], ["N", 0.8301, 0.4906, 0.0109], ["N", 0.0115, 0.8301, 0.0105], ["N", 0.0033, 0.333, 0.0106], ["Ga", 0.1635, 0.6653, 0.0484], ["Ga", 0.3342, 0.9997, 0.0488], ["Ga", 0.1638, 0.1673, 0.0475], ["Ga", 0.3337, 0.4972, 0.0474], ["Ga", 0.5045, 0.8364, 0.0473], ["Ga", 0.5035, 0.3369, 0.0475], ["Ga", 0.6687, 0.6682, 0.0462], ["Ga", 0.8338, 0.0002, 0.0456], ["Ga", 0.6667, 0.165, 0.0454], ["Ga", 0.833, 0.499, 0.0461], ["Ga", 0.0006, 0.8325, 0.0461], ["Ga", 0.0, 0.333, 0.0457], ["N", 0.0, 0.5, 0.0584], ["N", 0.1667, 0.8333, 0.0584], ["N", 0.0, 0.0, 0.0584], ["N", 0.1667, 0.3333, 0.0584], ["N", 0.3333, 0.6667, 0.0584], ["N", 0.3333, 0.1667, 0.0584], ["N", 0.5, 0.5, 0.0584], ["N", 0.6667, 0.8333, 0.0584], ["N", 0.5, 0.0, 0.0584], ["N", 0.6667, 0.3333, 0.0584], ["N", 0.8333, 0.6667, 0.0584], ["N", 0.8333, 0.1667, 0.0584], ["Ga", 0.0, 0.5, 0.0937], ["Ga", 0.1667, 0.8333, 0.0937], ["Ga", 0.0, 0.0, 0.0937], ["Ga", 0.1667, 0.3333, 0.0937], ["Ga", 0.3333, 0.6667, 0.0937], ["Ga", 0.3333, 0.1667, 0.0937], ["Ga", 0.5, 0.5, 0.0937], ["Ga", 0.6667, 0.8333, 0.0937], ["Ga", 0.5, 0.0, 0.0937], ["Ga", 0.6667, 0.3333, 0.0937], ["Ga", 0.8333, 0.6667, 0.0937], ["Ga", 0.8333, 0.1667, 0.0937], ["N", 0.1667, 0.6667, 0.1052], ["N", 0.3333, 1.0, 0.1052], ["N", 0.1667, 0.1667, 0.1052], ["N", 0.3333, 0.5, 0.1052], ["N", 0.5, 0.8333, 0.1052], ["N", 0.5, 0.3333, 0.1052], ["N", 0.6667, 0.6667, 0.1052], ["N", 0.8333, 1.0, 0.1052], ["N", 0.6667, 0.1667, 0.1052], ["N", 0.8333, 0.5, 0.1052], ["N", 0.0, 0.8333, 0.1052], ["N", 1.0, 0.3333, 0.1052], ["Ga", 0.1667, 0.6667, 0.1405], ["Ga", 0.3333, 1.0, 0.1405], ["Ga", 0.1667, 0.1667, 0.1405], ["Ga", 0.3333, 0.5, 0.1405], ["Ga", 0.5, 0.8333, 0.1405], ["Ga", 0.5, 0.3333, 0.1405], ["Ga", 0.6667, 0.6667, 0.1405], ["Ga", 0.8333, 1.0, 0.1405], ["Ga", 0.6667, 0.1667, 0.1405], ["Ga", 0.8333, 0.5, 0.1405], ["Ga", 0.0, 0.8333, 0.1405], ["Ga", 1.0, 0.3333, 0.1405], ["N", 0.0, 0.5, 0.152], ["N", 0.1667, 0.8333, 0.152], ["N", 0.0, 0.0, 0.152], ["N", 0.1667, 0.3333, 0.152], ["N", 0.3333, 0.6667, 0.152], ["N", 0.3333, 0.1667, 0.152], ["N", 0.5, 0.5, 0.152], ["N", 0.6667, 0.8333, 0.152], ["N", 0.5, 0.0, 0.152], ["N", 0.6667, 0.3333, 0.152], ["N", 0.8333, 0.6667, 0.152], ["N", 0.8333, 0.1667, 0.152], ["Ga", 0.0, 0.5, 0.1873], ["Ga", 0.1667, 0.8333, 0.1873], ["Ga", 0.0, 0.0, 0.1873], ["Ga", 0.1667, 0.3333, 0.1873], ["Ga", 0.3333, 0.6667, 0.1873], ["Ga", 0.3333, 0.1667, 0.1873], ["Ga", 0.5, 0.5, 0.1873], ["Ga", 0.6667, 0.8333, 0.1873], ["Ga", 0.5, 0.0, 0.1873], ["Ga", 0.6667, 0.3333, 0.1873], ["Ga", 0.8333, 0.6667, 0.1873], ["Ga", 0.8333, 0.1667, 0.1873], ["N", 0.1667, 0.6667, 0.1989], ["N", 0.3333, 1.0, 0.1989], ["N", 0.1667, 0.1667, 0.1989], ["N", 0.3333, 0.5, 0.1989], ["N", 0.5, 0.8333, 0.1989], ["N", 0.5, 0.3333, 0.1989], ["N", 0.6667, 0.6667, 0.1989], ["N", 0.8333, 1.0, 0.1989], ["N", 0.6667, 0.1667, 0.1989], ["N", 0.8333, 0.5, 0.1989], ["N", 0.0, 0.8333, 0.1989], ["N", 1.0, 0.3333, 0.1989], ["H", 0.3333, 1.0, 0.2173], ["H", 0.1667, 0.1667, 0.2173], ["H", 0.3333, 0.5, 0.2173], ["H", 0.5, 0.8333, 0.2173], ["H", 0.6667, 0.6667, 0.2173], ["H", 0.6667, 0.1667, 0.2173], ["H", 0.8333, 0.5, 0.2173], ["H", 0.0, 0.8333, 0.2173], ["H", 1.0, 0.3333, 0.2173], ["Sr", 0.107, 0.2798, 0.7854], ["Ca", 0.0715, 0.9012, 0.8083], ["O", 0.5175, 0.5324, 0.5398], ["O", 0.4731, 0.4022, 0.6548], ["O", 0.0753, 0.9812, 0.6444], ["O", 0.1411, 0.483, 0.8149], ["Sr", 0.0476, 0.6295, 0.7227], ["O", 0.5168, 0.5284, 0.9663], ["O", 0.7981, 0.3686, 0.6434], ["O", 0.9757, 0.4771, 0.7583], ["O", 0.5092, 0.8071, 0.6955], ["O", 0.6641, 0.8293, 0.964], ["Ca", 0.9221, 0.2988, 0.7319], ["Ca", 0.8069, 0.4449, 0.9467], ["Sr", 0.9765, 0.8359, 0.8772], ["O", 0.3461, 0.5729, 0.9119], ["O", 0.91, 0.8488, 0.922], ["Sr", 0.4982, 0.5172, 0.6115], ["Ca", 0.4294, 0.6735, 0.549], ["Ca", 0.2202, 0.3352, 0.7243], ["O", 0.0369, 0.6438, 0.8746], ["Ca", 0.4137, 0.2653, 0.6909], ["O", 0.1463, 0.7587, 0.6742], ["Ca", 0.0192, 0.5704, 0.8334], ["O", 0.2323, 0.1354, 0.7149], ["O", 0.2976, 0.4768, 0.7619], ["Ca", 0.1662, 0.1453, 0.566], ["Ca", 0.5102, 0.9739, 0.7207], ["Ca", 0.482, 0.3447, 0.5596], ["O", 0.7321, 0.8149, 0.5967], ["Sr", 0.1965, 0.2092, 0.6294], ["O", 0.6573, 0.7806, 0.7401], ["Ca", 0.9645, 0.8034, 0.6747], ["Sr", 0.7033, 0.2101, 0.6785], ["O", 0.2888, 0.8093, 0.7357], ["O", 0.4565, 0.0764, 0.6903], ["O", 0.318, 0.3001, 0.805], ["Sr", 0.7434, 0.8506, 0.6421], ["O", 0.9835, 0.822, 0.716], ["Ca", 0.492, 0.8161, 0.6056], ["O", 0.0259, 0.5265, 0.9666], ["O", 0.8169, 0.1858, 0.54], ["O", 0.8291, 0.4896, 0.6938], ["O", 0.4456, 0.4203, 0.8576], ["Ca", 0.9617, 0.8972, 0.6075], ["O", 0.7354, 0.1205, 0.7155], ["O", 0.7027, 0.5531, 0.7649], ["O", 0.4997, 0.709, 0.6401], ["O", 0.1259, 0.9884, 0.8457], ["O", 0.897, 0.6883, 0.6359], ["Ca", 0.4897, 0.601, 0.6753], ["Ca", 0.1421, 0.5555, 0.8956], ["O", 0.8639, 0.1765, 0.9645], ["Ca", 0.87, 0.9938, 0.9474], ["O", 0.031, 0.1929, 0.7456], ["O", 0.3695, 0.9025, 0.6257], ["Ca", 0.7201, 0.5113, 0.6608], ["Ca", 0.8149, 0.4985, 0.8876], ["Sr", 0.0629, 0.8227, 0.9479], ["O", 0.1362, 0.9002, 0.5881], ["Sr", 0.7154, 0.6012, 0.7219], ["Sr", 0.841, 0.4352, 0.5557], ["Ca", 0.7134, 0.6809, 0.5619], ["O", 0.9962, 0.9755, 0.5421], ["Ca", 0.1507, 0.8255, 0.6345], ["O", 0.5758, 0.6293, 0.8061], ["Ca", 0.7357, 0.7692, 0.7764], ["O", 0.2158, 0.3744, 0.9655], ["Ca", 0.8493, 0.5152, 0.7857], ["Ca", 0.4639, 0.8878, 0.6612], ["O", 0.9445, 0.4365, 0.9155], ["Ca", 0.8318, 0.5064, 0.6113], ["Ca", 0.0466, 0.0024, 0.7427], ["O", 0.6144, 0.2979, 0.967], ["Sr", 0.3816, 0.6322, 0.9524], ["Sr", 0.3399, 0.1951, 0.8394], ["O", 0.6522, 0.8348, 0.54], ["O", 0.3733, 0.6101, 0.5858], ["Sr", 0.756, 0.9189, 0.7056], ["O", 0.7059, 0.0358, 0.6523], ["O", 0.1045, 0.4461, 0.706], ["O", 0.875, 0.6652, 0.5402], ["Ca", 0.0322, 0.3586, 0.9464], ["O", 0.055, 0.7014, 0.8013], ["O", 0.3852, 0.8437, 0.5291], ["Sr", 0.3567, 0.5124, 0.8263], ["O", 0.0483, 0.0029, 0.9674], ["Sr", 0.1924, 0.6285, 0.7775], ["O", 0.1923, 0.3219, 0.5422], ["O", 0.4544, 0.4687, 0.71], ["O", 0.8498, 0.6535, 0.9659], ["O", 0.0769, 0.542, 0.5388], ["Sr", 0.7974, 0.1882, 0.6159], ["Ca", 0.0963, 0.8369, 0.5503], ["O", 0.9324, 0.4064, 0.5931], ["O", 0.7437, 0.6445, 0.8727], ["Sr", 0.4116, 0.6552, 0.7298], ["Sr", 0.0249, 0.5064, 0.6696], ["O", 0.3219, 0.1122, 0.5421], ["O", 0.7908, 0.4604, 0.8271], ["O", 0.3449, 0.2598, 0.5951], ["O", 0.0116, 0.131, 0.5985], ["O", 0.6023, 0.0415, 0.5855], ["Sr", 0.1329, 0.434, 0.5733], ["Ca", 0.5844, 0.0761, 0.5476], ["Sr", 0.8238, 0.0173, 0.5661], ["Ca", 0.5294, 0.5414, 0.8902], ["Ca", 0.7072, 0.6729, 0.9414], ["Ca", 0.2326, 0.9348, 0.7048], ["O", 0.9618, 0.9427, 0.781], ["O", 0.6209, 0.2905, 0.5387], ["Sr", 0.3893, 0.0581, 0.5957], ["Sr", 0.445, 0.3226, 0.946], ["Ca", 0.4765, 0.4552, 0.777], ["O", 0.6691, 0.4908, 0.5848], ["Ca", 0.6638, 0.5532, 0.8361], ["O", 0.3252, 0.8656, 0.9765], ["O", 0.7292, 0.7151, 0.6782], ["O", 0.6399, 0.4685, 0.9194]]}, "structure_after_r2scan": {"lattice_angstrom": [[9.567, 5.524, 0.0], [-9.567, 5.524, 0.0], [0.0, 0.0, 55.459]], "sites_fractional": [["Ga", 0.0071, 0.5007, 0.5078], ["Ga", 0.18, 0.8353, 0.5012], ["Ga", 0.9961, 0.0021, 0.509], ["Ga", 0.1658, 0.3336, 0.5099], ["Ga", 0.3304, 0.6816, 0.5003], ["Ga", 0.3259, 0.1621, 0.5092], ["Ga", 0.5006, 0.508, 0.5069], ["Ga", 0.6664, 0.835, 0.5074], ["Ga", 0.4808, 0.9771, 0.501], ["Ga", 0.6504, 0.3248, 0.5062], ["Ga", 0.8369, 0.6646, 0.5081], ["Ga", 0.8272, 0.1702, 0.5082], ["N", 0.1586, 0.6634, 0.4913], ["N", 0.3325, 0.008, 0.4921], ["N", 0.1635, 0.1663, 0.4961], ["N", 0.3297, 0.507, 0.4958], ["N", 0.507, 0.8293, 0.4907], ["N", 0.4882, 0.3339, 0.4951], ["N", 0.6736, 0.6708, 0.4952], ["N", 0.832, 0.0031, 0.4958], ["N", 0.6526, 0.1563, 0.4949], ["N", 0.8299, 0.4922, 0.4963], ["N", 0.0066, 0.8352, 0.4963], ["N", 0.9992, 0.3315, 0.4957], ["Ga", 0.164, 0.6648, 0.457], ["Ga", 0.3335, 0.0031, 0.4576], ["Ga", 0.1664, 0.1667, 0.4607], ["Ga", 0.3322, 0.4986, 0.4599], ["Ga", 0.5028, 0.8332, 0.4569], ["Ga", 0.4975, 0.3329, 0.4599], ["Ga", 0.6677, 0.6674, 0.46], ["Ga", 0.8333, 0.0009, 0.4604], ["Ga", 0.6665, 0.1665, 0.4595], ["Ga", 0.8333, 0.499, 0.4605], ["Ga", 0.9991, 0.8341, 0.4599], ["Ga", 0.0006, 0.3327, 0.4604], ["N", 0.0, 0.5, 0.4475], ["N", 0.1667, 0.8333, 0.4475], ["N", 0.0, 0.0, 0.4475], ["N", 0.1667, 0.3333, 0.4475], ["N", 0.3333, 0.6667, 0.4475], ["N", 0.3333, 0.1667, 0.4475], ["N", 0.5, 0.5, 0.4475], ["N", 0.6667, 0.8333, 0.4475], ["N", 0.5, 0.0, 0.4475], ["N", 0.6667, 0.3333, 0.4475], ["N", 0.8333, 0.6667, 0.4475], ["N", 0.8333, 0.1667, 0.4475], ["Ga", 0.0, 0.5, 0.4123], ["Ga", 0.1667, 0.8333, 0.4123], ["Ga", 0.0, 0.0, 0.4123], ["Ga", 0.1667, 0.3333, 0.4123], ["Ga", 0.3333, 0.6667, 0.4123], ["Ga", 0.3333, 0.1667, 0.4123], ["Ga", 0.5, 0.5, 0.4123], ["Ga", 0.6667, 0.8333, 0.4123], ["Ga", 0.5, 0.0, 0.4123], ["Ga", 0.6667, 0.3333, 0.4123], ["Ga", 0.8333, 0.6667, 0.4123], ["Ga", 0.8333, 0.1667, 0.4123], ["N", 0.1667, 0.6667, 0.4007], ["N", 0.3333, 1.0, 0.4007], ["N", 0.1667, 0.1667, 0.4007], ["N", 0.3333, 0.5, 0.4007], ["N", 0.5, 0.8333, 0.4007], ["N", 0.5, 0.3333, 0.4007], ["N", 0.6667, 0.6667, 0.4007], ["N", 0.8333, 1.0, 0.4007], ["N", 0.6667, 0.1667, 0.4007], ["N", 0.8333, 0.5, 0.4007], ["N", 0.0, 0.8333, 0.4007], ["N", 1.0, 0.3333, 0.4007], ["Ga", 0.1667, 0.6667, 0.3654], ["Ga", 0.3333, 1.0, 0.3654], ["Ga", 0.1667, 0.1667, 0.3654], ["Ga", 0.3333, 0.5, 0.3654], ["Ga", 0.5, 0.8333, 0.3654], ["Ga", 0.5, 0.3333, 0.3654], ["Ga", 0.6667, 0.6667, 0.3654], ["Ga", 0.8333, 1.0, 0.3654], ["Ga", 0.6667, 0.1667, 0.3654], ["Ga", 0.8333, 0.5, 0.3654], ["Ga", 0.0, 0.8333, 0.3654], ["Ga", 1.0, 0.3333, 0.3654], ["N", 0.0, 0.5, 0.3539], ["N", 0.1667, 0.8333, 0.3539], ["N", 0.0, 0.0, 0.3539], ["N", 0.1667, 0.3333, 0.3539], ["N", 0.3333, 0.6667, 0.3539], ["N", 0.3333, 0.1667, 0.3539], ["N", 0.5, 0.5, 0.3539], ["N", 0.6667, 0.8333, 0.3539], ["N", 0.5, 0.0, 0.3539], ["N", 0.6667, 0.3333, 0.3539], ["N", 0.8333, 0.6667, 0.3539], ["N", 0.8333, 0.1667, 0.3539], ["Ga", 0.0, 0.5, 0.3186], ["Ga", 0.1667, 0.8333, 0.3186], ["Ga", 0.0, 0.0, 0.3186], ["Ga", 0.1667, 0.3333, 0.3186], ["Ga", 0.3333, 0.6667, 0.3186], ["Ga", 0.3333, 0.1667, 0.3186], ["Ga", 0.5, 0.5, 0.3186], ["Ga", 0.6667, 0.8333, 0.3186], ["Ga", 0.5, 0.0, 0.3186], ["Ga", 0.6667, 0.3333, 0.3186], ["Ga", 0.8333, 0.6667, 0.3186], ["Ga", 0.8333, 0.1667, 0.3186], ["N", 0.1667, 0.6667, 0.3071], ["N", 0.3333, 1.0, 0.3071], ["N", 0.1667, 0.1667, 0.3071], ["N", 0.3333, 0.5, 0.3071], ["N", 0.5, 0.8333, 0.3071], ["N", 0.5, 0.3333, 0.3071], ["N", 0.6667, 0.6667, 0.3071], ["N", 0.8333, 1.0, 0.3071], ["N", 0.6667, 0.1667, 0.3071], ["N", 0.8333, 0.5, 0.3071], ["N", 0.0, 0.8333, 0.3071], ["N", 1.0, 0.3333, 0.3071], ["H", 0.3333, 1.0, 0.2887], ["H", 0.1667, 0.1667, 0.2887], ["H", 0.3333, 0.5, 0.2887], ["H", 0.5, 0.8333, 0.2887], ["H", 0.6667, 0.6667, 0.2887], ["H", 0.6667, 0.1667, 0.2887], ["H", 0.8333, 0.5, 0.2887], ["H", 0.0, 0.8333, 0.2887], ["H", 1.0, 0.3333, 0.2887], ["Ga", 0.0002, 0.5002, 0.9982], ["Ga", 0.1876, 0.8366, 0.001], ["Ga", 0.009, 0.9989, 0.9989], ["Ga", 0.1691, 0.3379, 0.9973], ["Ga", 0.3332, 0.6693, 0.0085], ["Ga", 0.334, 0.1728, 0.0077], ["Ga", 0.506, 0.511, 0.9989], ["Ga", 0.6714, 0.8339, 0.9973], ["Ga", 0.4813, 0.9854, 0.9984], ["Ga", 0.6563, 0.3226, 0.9982], ["Ga", 0.8349, 0.6602, 0.9983], ["Ga", 0.8355, 0.1667, 0.9968], ["N", 0.1635, 0.6633, 0.0134], ["N", 0.3366, 0.009, 0.0141], ["N", 0.1664, 0.1719, 0.0117], ["N", 0.3355, 0.5018, 0.0119], ["N", 0.5053, 0.8349, 0.0117], ["N", 0.5008, 0.3413, 0.012], ["N", 0.6744, 0.6714, 0.0111], ["N", 0.8389, 0.0, 0.0099], ["N", 0.6592, 0.1547, 0.0092], ["N", 0.8282, 0.4904, 0.0105], ["N", 0.0094, 0.8287, 0.01], ["N", 0.0015, 0.334, 0.0105], ["Ga", 0.163, 0.6652, 0.0482], ["Ga", 0.3341, 0.9997, 0.0485], ["Ga", 0.1636, 0.1673, 0.0472], ["Ga", 0.3333, 0.497, 0.0473], ["Ga", 0.5045, 0.8367, 0.0473], ["Ga", 0.5033, 0.3371, 0.0474], ["Ga", 0.6686, 0.6683, 0.0461], ["Ga", 0.8339, 0.0005, 0.0454], ["Ga", 0.6664, 0.165, 0.0452], ["Ga", 0.8327, 0.4988, 0.0458], ["Ga", 0.0004, 0.8321, 0.0458], ["Ga", 0.9997, 0.3333, 0.0456], ["N", 0.0, 0.5, 0.0584], ["N", 0.1667, 0.8333, 0.0584], ["N", 0.0, 0.0, 0.0584], ["N", 0.1667, 0.3333, 0.0584], ["N", 0.3333, 0.6667, 0.0584], ["N", 0.3333, 0.1667, 0.0584], ["N", 0.5, 0.5, 0.0584], ["N", 0.6667, 0.8333, 0.0584], ["N", 0.5, 0.0, 0.0584], ["N", 0.6667, 0.3333, 0.0584], ["N", 0.8333, 0.6667, 0.0584], ["N", 0.8333, 0.1667, 0.0584], ["Ga", 0.0, 0.5, 0.0937], ["Ga", 0.1667, 0.8333, 0.0937], ["Ga", 0.0, 0.0, 0.0937], ["Ga", 0.1667, 0.3333, 0.0937], ["Ga", 0.3333, 0.6667, 0.0937], ["Ga", 0.3333, 0.1667, 0.0937], ["Ga", 0.5, 0.5, 0.0937], ["Ga", 0.6667, 0.8333, 0.0937], ["Ga", 0.5, 0.0, 0.0937], ["Ga", 0.6667, 0.3333, 0.0937], ["Ga", 0.8333, 0.6667, 0.0937], ["Ga", 0.8333, 0.1667, 0.0937], ["N", 0.1667, 0.6667, 0.1052], ["N", 0.3333, 1.0, 0.1052], ["N", 0.1667, 0.1667, 0.1052], ["N", 0.3333, 0.5, 0.1052], ["N", 0.5, 0.8333, 0.1052], ["N", 0.5, 0.3333, 0.1052], ["N", 0.6667, 0.6667, 0.1052], ["N", 0.8333, 1.0, 0.1052], ["N", 0.6667, 0.1667, 0.1052], ["N", 0.8333, 0.5, 0.1052], ["N", 0.0, 0.8333, 0.1052], ["N", 1.0, 0.3333, 0.1052], ["Ga", 0.1667, 0.6667, 0.1405], ["Ga", 0.3333, 1.0, 0.1405], ["Ga", 0.1667, 0.1667, 0.1405], ["Ga", 0.3333, 0.5, 0.1405], ["Ga", 0.5, 0.8333, 0.1405], ["Ga", 0.5, 0.3333, 0.1405], ["Ga", 0.6667, 0.6667, 0.1405], ["Ga", 0.8333, 1.0, 0.1405], ["Ga", 0.6667, 0.1667, 0.1405], ["Ga", 0.8333, 0.5, 0.1405], ["Ga", 0.0, 0.8333, 0.1405], ["Ga", 1.0, 0.3333, 0.1405], ["N", 0.0, 0.5, 0.152], ["N", 0.1667, 0.8333, 0.152], ["N", 0.0, 0.0, 0.152], ["N", 0.1667, 0.3333, 0.152], ["N", 0.3333, 0.6667, 0.152], ["N", 0.3333, 0.1667, 0.152], ["N", 0.5, 0.5, 0.152], ["N", 0.6667, 0.8333, 0.152], ["N", 0.5, 0.0, 0.152], ["N", 0.6667, 0.3333, 0.152], ["N", 0.8333, 0.6667, 0.152], ["N", 0.8333, 0.1667, 0.152], ["Ga", 0.0, 0.5, 0.1873], ["Ga", 0.1667, 0.8333, 0.1873], ["Ga", 0.0, 0.0, 0.1873], ["Ga", 0.1667, 0.3333, 0.1873], ["Ga", 0.3333, 0.6667, 0.1873], ["Ga", 0.3333, 0.1667, 0.1873], ["Ga", 0.5, 0.5, 0.1873], ["Ga", 0.6667, 0.8333, 0.1873], ["Ga", 0.5, 0.0, 0.1873], ["Ga", 0.6667, 0.3333, 0.1873], ["Ga", 0.8333, 0.6667, 0.1873], ["Ga", 0.8333, 0.1667, 0.1873], ["N", 0.1667, 0.6667, 0.1989], ["N", 0.3333, 1.0, 0.1989], ["N", 0.1667, 0.1667, 0.1989], ["N", 0.3333, 0.5, 0.1989], ["N", 0.5, 0.8333, 0.1989], ["N", 0.5, 0.3333, 0.1989], ["N", 0.6667, 0.6667, 0.1989], ["N", 0.8333, 1.0, 0.1989], ["N", 0.6667, 0.1667, 0.1989], ["N", 0.8333, 0.5, 0.1989], ["N", 0.0, 0.8333, 0.1989], ["N", 1.0, 0.3333, 0.1989], ["H", 0.3333, 1.0, 0.2173], ["H", 0.1667, 0.1667, 0.2173], ["H", 0.3333, 0.5, 0.2173], ["H", 0.5, 0.8333, 0.2173], ["H", 0.6667, 0.6667, 0.2173], ["H", 0.6667, 0.1667, 0.2173], ["H", 0.8333, 0.5, 0.2173], ["H", 0.0, 0.8333, 0.2173], ["H", 1.0, 0.3333, 0.2173], ["Sr", 0.0536, 0.2767, 0.7866], ["Ca", 0.0238, 0.9044, 0.8089], ["O", 0.5052, 0.5374, 0.5394], ["O", 0.417, 0.3994, 0.655], ["O", 0.0417, 0.9935, 0.6459], ["O", 0.0895, 0.4825, 0.815], ["Sr", 0.9946, 0.6308, 0.7235], ["O", 0.5034, 0.5329, 0.9665], ["O", 0.7531, 0.3736, 0.6438], ["O", 0.9188, 0.4774, 0.7592], ["O", 0.4588, 0.8066, 0.696], ["O", 0.6616, 0.8338, 0.9643], ["Ca", 0.8661, 0.2965, 0.7331], ["Ca", 0.787, 0.4374, 0.9449], ["Sr", 0.9366, 0.8363, 0.878], ["O", 0.3004, 0.5666, 0.9136], ["O", 0.8939, 0.8482, 0.9227], ["Sr", 0.4687, 0.5246, 0.611], ["Ca", 0.3983, 0.6633, 0.5485], ["Ca", 0.1665, 0.3357, 0.7254], ["O", 0.9964, 0.6445, 0.8752], ["Ca", 0.3621, 0.2667, 0.6921], ["O", 0.092, 0.759, 0.6764], ["Ca", 0.9772, 0.5748, 0.8344], ["O", 0.1827, 0.1374, 0.7164], ["O", 0.2431, 0.4762, 0.7627], ["Ca", 0.1453, 0.1488, 0.567], ["Ca", 0.4574, 0.9743, 0.721], ["Ca", 0.4618, 0.3498, 0.5598], ["O", 0.7041, 0.8236, 0.597], ["Sr", 0.1757, 0.2235, 0.6309], ["O", 0.6032, 0.7773, 0.7415], ["Ca", 0.9145, 0.8088, 0.6759], ["Sr", 0.6548, 0.213, 0.6792], ["O", 0.2377, 0.8082, 0.7362], ["O", 0.4061, 0.0773, 0.6903], ["O", 0.268, 0.3031, 0.8063], ["Sr", 0.6996, 0.8519, 0.6425], ["O", 0.9303, 0.8237, 0.717], ["Ca", 0.4505, 0.8173, 0.6056], ["O", 0.0248, 0.5309, 0.9659], ["O", 0.7963, 0.1884, 0.54], ["O", 0.772, 0.4853, 0.6947], ["O", 0.3989, 0.4284, 0.8586], ["Ca", 0.9335, 0.9144, 0.609], ["O", 0.6819, 0.1181, 0.716], ["O", 0.65, 0.55, 0.7664], ["O", 0.4586, 0.7116, 0.6399], ["O", 0.0802, 0.989, 0.8465], ["O", 0.8554, 0.6964, 0.6369], ["Ca", 0.439, 0.6018, 0.6756], ["Ca", 0.1031, 0.5522, 0.8949], ["O", 0.8594, 0.181, 0.9643], ["Ca", 0.8648, 0.9965, 0.9478], ["O", 0.9769, 0.1928, 0.7465], ["O", 0.3237, 0.8971, 0.6264], ["Ca", 0.6701, 0.5126, 0.6613], ["Ca", 0.7674, 0.4932, 0.8824], ["Sr", 0.0464, 0.8133, 0.9474], ["O", 0.1104, 0.9259, 0.5886], ["Sr", 0.6627, 0.5993, 0.7229], ["Sr", 0.8258, 0.4435, 0.5561], ["Ca", 0.6948, 0.6882, 0.562], ["O", 0.978, 0.9828, 0.542], ["Ca", 0.1103, 0.8324, 0.6376], ["O", 0.5257, 0.6317, 0.8071], ["Ca", 0.6866, 0.77, 0.7774], ["O", 0.2052, 0.3673, 0.9651], ["Ca", 0.7958, 0.5116, 0.7869], ["Ca", 0.4237, 0.8916, 0.6615], ["O", 0.9172, 0.4221, 0.9152], ["Ca", 0.803, 0.5167, 0.612], ["Ca", 0.996, 0.0043, 0.7439], ["O", 0.6005, 0.2945, 0.967], ["Sr", 0.3549, 0.6307, 0.9534], ["Sr", 0.2881, 0.2002, 0.841], ["O", 0.6274, 0.836, 0.5396], ["O", 0.3448, 0.6116, 0.5855], ["Sr", 0.7041, 0.9167, 0.7072], ["O", 0.6599, 0.0391, 0.6522], ["O", 0.0471, 0.442, 0.7068], ["O", 0.8603, 0.6715, 0.541], ["Ca", 0.0256, 0.3616, 0.9448], ["O", 0.9959, 0.6984, 0.802], ["O", 0.3526, 0.8404, 0.5266], ["Sr", 0.3066, 0.5155, 0.827], ["O", 0.0449, 0.0013, 0.967], ["Sr", 0.1374, 0.6259, 0.7777], ["O", 0.1877, 0.3324, 0.5424], ["O", 0.4014, 0.4706, 0.7105], ["O", 0.8353, 0.6465, 0.9654], ["O", 0.0615, 0.5404, 0.5393], ["Sr", 0.7637, 0.1958, 0.6167], ["Ca", 0.0773, 0.8488, 0.5517], ["O", 0.9064, 0.415, 0.5943], ["O", 0.6974, 0.649, 0.874], ["Sr", 0.3605, 0.6564, 0.7307], ["Sr", 0.9707, 0.5081, 0.671], ["O", 0.3076, 0.112, 0.5419], ["O", 0.7469, 0.464, 0.8346], ["O", 0.3209, 0.2719, 0.5953], ["O", 0.9887, 0.1476, 0.5977], ["O", 0.5682, 0.0476, 0.5863], ["Sr", 0.1041, 0.424, 0.5749], ["Ca", 0.5545, 0.0833, 0.5482], ["Sr", 0.796, 0.0202, 0.5667], ["Ca", 0.4851, 0.539, 0.8917], ["Ca", 0.6913, 0.6711, 0.9414], ["Ca", 0.1813, 0.937, 0.706], ["O", 0.9117, 0.9454, 0.7821], ["O", 0.6059, 0.2991, 0.5384], ["Sr", 0.3619, 0.0692, 0.5988], ["Sr", 0.4241, 0.3224, 0.9472], ["Ca", 0.4239, 0.4588, 0.778], ["O", 0.6438, 0.4979, 0.5849], ["Ca", 0.6155, 0.5602, 0.8374], ["O", 0.324, 0.8625, 0.976], ["O", 0.6782, 0.7137, 0.6788], ["O", 0.6073, 0.4634, 0.9192]]}, "definitions": "The barrier for holes is the channel's valence edge less the insulator's, and that for electrons is the insulator's conduction edge less the channel's. By our own rule, the glass's valence edge passes over one filled level for every 20 anions, which in oxides usually puts it 0.2 to 0.7 eV under the highest, and with nitrogen can put it further. Its conduction edge passes over up to as many empty levels that are spread over fewer than ten atoms.", "notes_on_the_results": {"caveats": ["Half or more of this design's stacks partly crystallised, so its mean barriers aren't those of a wholly amorphous insulator."]}, "run_times": ["r²SCAN and HSE06 on the channel's crystal (4 atoms): 11 s on 16 vCPUs (Intel Xeon).", "melt, quench and vibrations of the glass with PET-MAD, 6 runs (110 atoms): 2,472 to 2,746 s each on 4 vCPUs (AMD EPYC).", "r²SCAN relaxation of the glass in the DFT code, 6 runs (110 atoms): 122 to 479 s each on 16 vCPUs (AMD EPYC, Intel Xeon).", "levels of the glass in the DFT code, once with HSE06 and twice with dielectric-dependent PBE0, 6 runs (110 atoms): 373 to 615 s each on 16 vCPUs (AMD EPYC, Intel Xeon).", "melt and quench of the insulator on the channel with PET-MAD, 10 runs (287 atoms): 620 to 2,067 s each on 16 vCPUs (AMD EPYC, Intel Xeon).", "r²SCAN relaxation of the stack in the DFT code, 10 runs (377 atoms): 573 to 1,447 s each on 16 vCPUs (AMD EPYC, Intel Xeon)."]}